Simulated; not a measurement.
{"formula": "Ca2(C2O4)Cl2·2H2O", "space_group": "C2/m", "property": "phonon spectrum", "method": {"name": "harmonic phonons by finite displacements in r²SCAN", "program": "The DFT code for the forces and phonopy 4.13 for the interpolation, with our own scripts for the force constants and sums", "known_error": "In our tests of r²SCAN on insulators without moments, the highest optical frequency at Γ, without any longitudinal shift, was typically 1.3% from the measured one (91 crystals) and the entropy at 298 K 1.2% (62), with nine in ten within about 6 and 4%, but one soft polar mode was 30% too low."}, "notes": ["The force constants are from frozen waves at 6 distinct wavevectors, on a superlattice that is at least 12 Å across.", "The LO–TO splitting is from Born charges and ε∞ found by perturbation theory with r²SCAN.", "The optical frequencies at Γ are without the shift of the longitudinal modes.", "The sums over the modes are given whether or not the crystal survives to each temperature, and leave out anharmonicity and thermal expansion.", "An instability between the calculated wavevectors could be missed, as could a weak one to a uniform strain.", "The Debye temperature is that of a Debye spectrum with the same mean frequency, and can lie far from the usual one, which rests on the sound waves.", "The dispersion's lines are in the reciprocal axes of the conventional cell, and run from Γ up to the wave that doubles the primitive cell. A point with * is interpolated, which is least sure for the lowest branches, and can make a real mode imaginary. At ζ = 0 the longitudinal modes have their shift for that direction.", "Wavevectors q are in the reciprocal axes of the conventional cell.", "The remaining notes are on the crystal's structure and ground state.", "The gap in r²SCAN is typically 20 to 30% too narrow, by our tests."], "values": {"has_imaginary_modes": false, "highest_frequency_cm-1": 3517, "optical_frequencies_at_gamma_cm-1": [111, 138, 142, 149, 156, 156, 166, 170, 176, 177, 195, 209, 219, 220, 230, 242, 244, 253, 258, 271, 296, 334, 406, 501, 501, 512, 550, 613, 695, 696, 764, 774, 780, 854, 906, 1339, 1465, 1620, 1624, 1638, 1642, 3440, 3448, 3463, 3481], "highest_longitudinal_frequency_at_gamma_cm-1": 3517, "frequencies_at_zone_boundary_cm-1": {"q = (0, 0, 1/2)": [67, 77, 89, 99, 115, 133, 142, 153, 157, 169, 170, 180, 190, 202, 206, 229, 230, 233, 235, 249, 261, 271, 272, 295, 336, 406, 501, 503, 536, 553, 613, 692, 694, 763, 779, 818, 855, 906, 1338, 1466, 1610, 1617, 1647, 1653, 3440, 3449, 3464, 3486], "q = (1/2, 1/2, 0)": [75, 103, 107, 116, 128, 140, 141, 157, 161, 172, 172, 181, 185, 199, 204, 211, 229, 235, 237, 246, 252, 269, 270, 313, 334, 402, 503, 505, 519, 539, 609, 696, 701, 767, 768, 791, 855, 903, 1348, 1465, 1622, 1634, 1647, 1658, 3448, 3452, 3461, 3499], "q = (1, 0, 1/2)": [82, 98, 101, 118, 131, 134, 155, 156, 159, 173, 182, 187, 192, 194, 211, 220, 223, 229, 233, 253, 257, 258, 284, 298, 336, 398, 484, 510, 513, 532, 601, 695, 710, 758, 770, 801, 854, 902, 1349, 1464, 1611, 1636, 1650, 1692, 3442, 3448, 3476, 3506], "q = (1/2, 1/2, 1/2)": [97, 98, 99, 115, 126, 131, 142, 158, 163, 163, 176, 187, 190, 203, 209, 211, 226, 231, 234, 239, 257, 264, 282, 295, 339, 403, 502, 503, 506, 544, 609, 697, 704, 760, 786, 794, 855, 903, 1348, 1465, 1630, 1633, 1642, 1659, 3448, 3453, 3464, 3490], "q = (1, 0, 0)": [101, 111, 126, 130, 132, 133, 147, 166, 167, 168, 170, 181, 188, 195, 205, 210, 229, 230, 240, 244, 251, 260, 274, 311, 337, 398, 483, 504, 510, 541, 601, 698, 723, 762, 765, 782, 855, 902, 1348, 1464, 1621, 1627, 1655, 1676, 3443, 3448, 3480, 3493]}, "dispersion_cm-1": {"(ζ, 0, 0)": {"ζ = 0": [0, 0, 0, 111, 139, 142, 149, 156, 156, 170, 171, 176, 179, 195, 209, 219, 220, 230, 242, 244, 258, 268, 296, 322, 334, 407, 501, 501, 526, 562, 613, 695, 696, 764, 780, 782, 854, 906, 1339, 1465, 1620, 1638, 1642, 1663, 3440, 3448, 3463, 3513], "ζ = 1/2*": [70, 73, 114, 123, 136, 139, 140, 159, 162, 164, 166, 180, 188, 192, 198, 209, 229, 237, 237, 249, 252, 264, 299, 304, 337, 402, 496, 504, 522, 547, 606, 694, 703, 762, 778, 784, 855, 904, 1344, 1465, 1616, 1638, 1643, 1671, 3441, 3449, 3467, 3506], "ζ = 1": [101, 111, 126, 130, 132, 133, 147, 166, 167, 168, 170, 181, 188, 195, 205, 210, 229, 230, 240, 244, 251, 260, 274, 311, 337, 398, 483, 504, 510, 541, 601, 698, 723, 762, 765, 782, 855, 902, 1348, 1464, 1621, 1627, 1655, 1676, 3443, 3448, 3480, 3493]}, "(0, ζ, 0)": {"ζ = 0": [0, 0, 0, 111, 138, 142, 156, 156, 160, 166, 170, 176, 177, 202, 209, 219, 230, 242, 244, 253, 258, 271, 271, 307, 334, 406, 501, 501, 512, 550, 613, 695, 696, 764, 774, 791, 854, 906, 1358, 1465, 1624, 1634, 1638, 1642, 3448, 3463, 3469, 3481], "ζ = 1/2*": [64, 79, 119, 121, 136, 147, 148, 150, 159, 160, 171, 186, 190, 207, 212, 217, 228, 233, 235, 241, 249, 264, 269, 309, 336, 402, 502, 505, 506, 542, 607, 696, 709, 763, 770, 787, 855, 904, 1354, 1465, 1625, 1630, 1645, 1658, 3446, 3452, 3475, 3487], "ζ = 1": [101, 111, 126, 130, 132, 133, 147, 166, 167, 168, 170, 181, 188, 195, 205, 210, 229, 230, 240, 244, 251, 260, 274, 311, 337, 398, 483, 504, 510, 541, 601, 698, 723, 762, 765, 782, 855, 902, 1348, 1464, 1621, 1627, 1655, 1676, 3443, 3448, 3480, 3493]}, "(0, 0, ζ)": {"ζ = 0": [0, 0, 0, 111, 139, 142, 149, 156, 156, 170, 171, 176, 195, 209, 214, 219, 220, 230, 242, 244, 255, 258, 296, 306, 334, 406, 501, 501, 534, 551, 613, 695, 696, 764, 780, 814, 854, 906, 1339, 1465, 1620, 1624, 1638, 1642, 3440, 3448, 3463, 3485], "ζ = 1/4*": [42, 43, 74, 109, 118, 138, 147, 155, 162, 164, 174, 174, 197, 204, 206, 224, 229, 230, 237, 249, 258, 259, 293, 296, 335, 406, 501, 502, 535, 552, 613, 693, 695, 764, 780, 816, 855, 906, 1338, 1466, 1616, 1618, 1644, 1647, 3440, 3449, 3463, 3485], "ζ = 1/2": [67, 77, 89, 99, 115, 133, 142, 153, 157, 169, 170, 180, 190, 202, 206, 229, 230, 233, 235, 249, 261, 271, 272, 295, 336, 406, 501, 503, 536, 553, 613, 692, 694, 763, 779, 818, 855, 906, 1338, 1466, 1610, 1617, 1647, 1653, 3440, 3449, 3464, 3486]}}, "density_of_states": {"bin_width_cm-1": 200, "percent_of_modes": [29, 23, 10, 12, 5, 0, 2, 2, 8, 0, 0, 0, 0, 0, 0, 0, 0, 8]}, "mean_frequency_cm-1": 763, "mean_frequency_by_element_cm-1": {"Ca": 199, "H": 1669, "C": 971, "O": 480, "Cl": 155}, "debye_temperature_of_the_mean_frequency_K": 1463, "widest_gap_cm-1": 1748, "branch_groups": [{"branches": 24, "range_cm-1": [0, 325], "kinetic_energy_percent": {"O": 44, "Cl": 25, "Ca": 24}}, {"branches": 1, "range_cm-1": [334, 339], "kinetic_energy_percent": {"O": 73, "Ca": 13}}, {"branches": 1, "range_cm-1": [398, 408], "kinetic_energy_percent": {"O": 95}}, {"branches": 4, "range_cm-1": [483, 569], "kinetic_energy_percent": {"H": 45, "O": 35, "C": 19}}, {"branches": 1, "range_cm-1": [601, 613], "kinetic_energy_percent": {"O": 82, "C": 17}}, {"branches": 2, "range_cm-1": [692, 723], "kinetic_energy_percent": {"H": 98}}, {"branches": 3, "range_cm-1": [758, 818], "kinetic_energy_percent": {"H": 61, "O": 30}}, {"branches": 1, "range_cm-1": [854, 855], "kinetic_energy_percent": {"C": 88, "O": 12}}, {"branches": 1, "range_cm-1": [901, 906], "kinetic_energy_percent": {"O": 72, "C": 28}}, {"branches": 1, "range_cm-1": [1338, 1358], "kinetic_energy_percent": {"O": 55, "C": 45}}, {"branches": 1, "range_cm-1": [1464, 1466], "kinetic_energy_percent": {"C": 63, "O": 37}}, {"branches": 4, "range_cm-1": [1610, 1692], "kinetic_energy_percent": {"H": 47, "C": 36, "O": 17}}, {"branches": 4, "range_cm-1": [3440, 3517], "kinetic_energy_percent": {"H": 94}}], "zero_point_energy_meV_per_atom": 141.9, "vibrational_free_energy_meV_per_atom": {"50 K": 142, "100 K": 140, "200 K": 132, "298 K": 118, "600 K": 45, "1000 K": -98}, "vibrational_entropy_J_per_K_mol_atoms": {"50 K": 1.0, "100 K": 4.3, "200 K": 11.2, "298 K": 16.8, "600 K": 29.0, "1000 K": 39.4}, "isochoric_heat_capacity_J_per_K_mol_atoms": {"50 K": 2.5, "100 K": 7.4, "200 K": 12.5, "298 K": 15.3, "600 K": 19.3, "1000 K": 21.6}, "isochoric_specific_heat_at_298_K_J_per_g_K": 0.889, "mean_on_site_force_constant_N_per_m": {"Ca": 110, "H": 262, "C": 877, "O": 470, "Cl": 57}, "rms_displacement_along_one_axis_at_298_K_Å": {"Ca": 0.096, "H": 0.175, "C": 0.09, "O": 0.109, "Cl": 0.115}, "rms_displacement_along_one_axis_at_0_K_Å": {"Ca": 0.05, "H": 0.143, "C": 0.054, "O": 0.064, "Cl": 0.059}, "rms_displacement_by_axis_at_298_K_Å": {"Ca": {"a": 0.087, "b": 0.094, "c": 0.1}, "H": {"a": 0.167, "b": 0.169, "c": 0.183}, "C": {"a": 0.078, "b": 0.083, "c": 0.097}, "O": {"a": 0.097, "b": 0.096, "c": 0.117}, "Cl": {"a": 0.108, "b": 0.116, "c": 0.121}}}, "measured": ["Measured: highest zone-centre phonon 3351 cm⁻¹ (powder, FTIR in KBr pellet)."], "structure": {"cell": {"a": 9.779, "b": 7.346, "c": 6.931, "beta": 130.84}, "sites": [["Ca", "4i", 0.1364, 0, 0.8866], ["H", "8j", 0.0903, 0.2722, 0.5282], ["C", "4g", 0, 0.3942, 0], ["O", "4h", 0, 0.1895, 0.5], ["O", "8j", 0.1108, 0.3178, 0.9916], ["Cl", "4i", 0.2362, 0, 0.3784]], "relaxed_in": "r²SCAN", "starting_structure": "a measured one from the Crystallography Open Database"}, "ground_state": {"method": "r²SCAN", "program": "dft", "energy_above_hull_meV_per_atom": 2, "magnetic_order": "none"}, "notes_on_the_results": {"notes": ["The zone's boundary is listed only where a wave doubles the cell. The softest mode there has 40% of its kinetic energy on Ca, 32% on O, 16% on Cl and 12% on C, and moves the atoms mostly along a."]}, "run_times": {"this_property": ["r²SCAN single point, 29 runs (16 atoms, 4×4×4 k-mesh): 11 to 19 s each on 4 vCPUs (AMD EPYC), summing to 6.8 min.", "r²SCAN single point, 90 runs (32 atoms, 32 k-points): 6 to 16 s each on 16 vCPUs, summing to 15 min.", "r²SCAN DFPT permittivity and Born charges with their ground state (16 atoms, 45 k-points, further k-points of its own for the field's response): 11 s on 16 vCPUs (AMD EPYC).", "phonopy, phonon spectrum and thermal properties from given force constants (16 atoms): 5 s on 4 vCPUs (AMD EPYC).", "phonopy, phonon density of states from given force constants (16 atoms): 3 s on 4 vCPUs (AMD EPYC).", "phonopy, phonon dispersion from given force constants (16 atoms): 1 s on 4 vCPUs (AMD EPYC).", "Together these used 4.6 vCPU-hours."]}}